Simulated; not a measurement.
{"material": "an amorphous solid of 69.1% In₂O₃, 14.1% SnO₂, 16.7% ZnO by moles", "nominal_atomic_percent": {"In": 32.8, "O": 59.88, "Sn": 3.36, "Zn": 3.97}, "how_its_cells_were_made": "The learned potential PET-MAD-S 1.6 cooled 6 melts of about 99 atoms (starting temperature 3000 to 3700 K) at 67 to 81 K/ps, with its pressure corrected to DFT's, to 45% of their starting temperature, and then to 300 K in a few ps. VASP, in r²SCAN+rVV10 without spin, then relaxed each glass's atoms and volume at 0 K. Springs kept the hot anions from pairing. So fast a quench leaves more disorder than a real glass has, and the composition may really crystallise or unmix.", "cells": 6, "density": {"method": "The volume that VASP's r²SCAN+rVV10 gave after the learned potential's quench.", "known_error": "It was 4% from the measured density (root mean square) in 45 oxide glasses and dense films.", "g_per_cm3": 6.79}, "thermal_conductivity": {"method": "Calculated by the harmonic theory of Allen and Feldman, in r²SCAN+rVV10 without spin, by our plane-wave PAW DFT code. That relaxed each cell's atoms again at its volume, to 0.003 eV/Å, and found its force constants by perturbation theory, at 500 eV and Γ. They were interpolated to 4×4×4 wavevectors, with the long-ranged forces of the Born charges. A mode's diffusivity sums its couplings to the others by the heat flux, and we gave that sum's delta function a Gaussian's standard deviation of 0.98 to 1 meV, which is four spacings of the lower half of the modes. The modes have Bose–Einstein statistics, and the structure is frozen at every temperature. Anharmonicity, the long free paths of sound waves, any electrons' heat and a film's interfaces are left out.", "known_error": "It usually reads low, and it failed its check on films. For about 55 bulk oxide glasses at room temperature, it gave a median 0.8 of the measured value, and 0.65 to 1.1 for eight in ten. About a quarter of those were measured as diffusivities, which we multiplied by our own heat capacities. For 19 oxide and nitride films the median was 0.8 too, but that range was 0.5 to 1.6, and it predicted the changes between one laboratory's films no better than assuming none. In–Zn and In–Ga–Zn oxides read 0.45 to 0.75, and no oxide of Hf or Zr could be checked. Other temperatures are nearly unchecked, and the cold values can be much lower still, as Si₃N₄'s was at 100 K.", "numerical_tests": "In tests on three to fourteen oxide cells each, other k-points, a higher cutoff or HSE06 moved the value at 300 K by under 2%. Twice the atoms moved Al₂O₃'s by 2%, and SiO₂'s by −1 ± 8%. VASP's force constants, with our own sum, agreed within 3% in two cells.", "cautions": ["Some of these results are doubtful; see the notes after them."], "at_300_k_w_per_m_k": 0.804, "its_standard_error_over_the_cells": 0.005, "by_cell_at_300_k_w_per_m_k": {"1": 0.81, "2": 0.781, "3": 0.813, "4": 0.806, "5": 0.797, "6": 0.818}, "thermal_diffusivity_at_300_k_mm2_per_s": 0.321, "by_temperature_w_per_m_k": {"100 K": 0.453, "150 K": 0.595, "200 K": 0.693, "250 K": 0.759, "300 K": 0.804, "400 K": 0.858, "500 K": 0.887, "600 K": 0.903}, "notes_on_the_results": {"cautions": ["In cells 2 and 4, the Bragg reflections are near or over our limit for a glass, so there may be some crystalline order."]}}, "minimum_thermal_conductivity": {"method": "Cahill and Pohl's formula, for comparison, with the speeds of sound from Voigt's averages of VASP's r²SCAN+rVV10 elastic constants. For those a learned potential proposed how the ions follow a strain.", "known_error": "For about 75 oxides and nitrides, the value at 300 K was a median 1.0 times the measured one, and 0.7 to 1.6 for eight in ten. Such cells' Young's moduli average about a fifth under the measured ones, so the speeds are probably a tenth low.", "longitudinal_and_transverse_speeds_km_per_s": [4.97, 2.48], "at_300_k_w_per_m_k": 0.89, "at_high_temperature_w_per_m_k": 0.99}, "thermodynamics": {"method": "Our harmonic sums over the same r²SCAN+rVV10 modes of our DFT code, at constant volume.", "known_error": "They weren't checked against measurements. They leave out anharmonicity, expansion, the glass transition and the configurational entropy.", "heat_capacity_j_per_g_k": {"100 K": 0.168, "150 K": 0.243, "200 K": 0.3, "250 K": 0.34, "300 K": 0.369, "400 K": 0.404, "500 K": 0.423, "600 K": 0.435}, "vibrational_entropy_at_300_k_j_per_k_and_mole_of_atoms": 22.4, "zero_point_energy_mev_per_atom": 60.2}, "vibrations": {"method": "Our sums over the same harmonic r²SCAN+rVV10 modes and Allen–Feldman diffusivities of our DFT code, with the cells pooled. A participation ratio is 1 where all atoms share a mode's energy equally.", "known_error": "They weren't checked against measurements. In four cells of various glasses, VASP's wavenumbers agreed within about 5 cm⁻¹ (root mean square). So small a cell describes the lowest band poorly, and overstates a localised mode's participation ratio.", "columns": ["per cent of the modes", "their mean diffusivity in mm²/s", "per cent of the conductivity at 300 K", "their mean participation ratio at Γ", "per cent of the infrared intensity at Γ, by the Born charges of every cell"], "by_wavenumber_per_cm": {"0 to 50": [2.0, 0.84, 6.5, 0.17, 0.2], "50 to 100": [9.8, 0.456, 17.3, 0.29, 1.5], "100 to 150": [12.6, 0.409, 19.6, 0.31, 2.5], "150 to 200": [9.9, 0.392, 14.3, 0.35, 4.4], "200 to 250": [8.6, 0.269, 8.3, 0.35, 5.4], "250 to 300": [6.8, 0.183, 4.2, 0.31, 9.1], "300 to 350": [6.8, 0.236, 5.1, 0.27, 14.4], "350 to 400": [7.0, 0.268, 5.6, 0.27, 16.8], "400 to 450": [7.1, 0.283, 5.6, 0.28, 17.0], "450 to 500": [7.0, 0.271, 4.9, 0.29, 10.8], "500 to 550": [6.8, 0.245, 3.9, 0.27, 6.9], "550 to 600": [6.2, 0.201, 2.7, 0.22, 4.7], "600 to 650": [5.1, 0.146, 1.5, 0.16, 3.1], "650 to 700": [3.2, 0.073, 0.4, 0.07, 2.5], "700 to 750": [0.8, 0.029, 0.0, 0.04, 0.5], "750 to 800": [0.3, 0.005, 0.0, 0.02, 0.3]}}, "dielectric_response": {"method": "Perturbation theory in r²SCAN+rVV10 by our DFT code, on a shifted 2×2×2 mesh, with the ions' part from the harmonic modes at Γ. One soft mode can dominate that part in a cell, so these are medians over every cell.", "known_error": "These weren't themselves checked against measurements. In 356 oxide cells both constants were a median 2% above those of a method in VASP, whose static constant erred by about 25% against measured oxides. That one was 1.6 to 1.8 times too high for five of nine films with much La or Zr, and only 0.4 to 0.6 of the four highest measured constants, those of Nb₂O₅, SrTa₂O₆, LaLuO₃ and a bismuth borate.", "electronic_dielectric_constant": 4.5, "static_dielectric_constant": 16.2, "mean_born_charges_e": {"In": 3.26, "O": -2.15, "Sn": 4.03, "Zn": 2.16}}, "run_times": ["r²SCAN+rVV10 relaxation, perturbation theory with a field and Allen–Feldman sums in our DFT code, 6 runs (97 to 102 atoms): 503 to 790 s each on 16 vCPUs (AMD EPYC)."]}